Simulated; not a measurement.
{"title": "The residual resistivity of ZrN (rock salt) with vacancies on sites of N, 12.0 for each 100 of all its sites, which is 24% of its N sites", "composition, at.%": {"Zr": 56.8, "N": 43.2}, "the perfect crystal": "ZrN (rock salt), Fm-3m (225)", "series": ["The residual resistivity of ZrN (rock salt) with vacancies on sites of N", "The residual resistivity of ZrN (rock salt) with defects, about 12 for each 100 of all the crystal's sites", "The residual resistivity of nitrides with vacancies on sites of N, about 12 for each 100 of all the crystal's sites"], "method": "The Kubo–Greenwood formula, summed by our own script on the levels and velocities of plane-wave PAW DFT in VASP 6.6.1, in r²SCAN, PBEsol and LDA, all on structures that PBEsol relaxed at 520 eV on 2×2×2 k-points. Each method has one self-consistent run on each cell, on 8 other inequivalent k-points, at 400 eV, with a Gaussian smearing of 0.1 eV and the PBE PAW datasets N and Zr_sv. The runs have no spin, and no moments were tried. A periodic cell conducts perfectly by itself, so each one's conductivity, as a mean over directions, was summed with an added scattering rate η of 0.1 to 0.5 eV (a Lorentzian's half width), and fitted to 1/(ρ + aη) + cη. The result is the cells' mean ρ, and the extrapolation is our own. The atoms are at rest, so it leaves out phonons, as well as grain boundaries, surfaces, spin–orbit coupling and localisation beyond the cell.", "structures found by": "Three supercells of different shapes each had 104 Zr and 104 N sites. In each, 25 random N atoms were taken out. Each cell was shaken and relaxed on the learned potential PET-MAD, and PBEsol then relaxed its atoms and its cell. The disorder is frozen in, and wasn't annealed. We didn't calculate whether the crystal would hold so much, or would hold it in this form, so a real film may instead have other defects, clusters or a second phase.", "our tests": "We compared about 680 of our results with about 3 defects for each 100 sites, in PBEsol, with the dilute limit by another method and program, which they needn't match exactly. In hosts with ample carriers, about 530 defects with no spin gave a median of 0.99 times that limit, with four fifths between 0.78 and 1.22 times, and all between 0.3 and 2.5. Another 70 weak scatterers, whose limit is under 5 µΩ·cm, gave 0.8 to 2.3 times, and 34 that were run with spin 0.2 to 1.9. In semimetals and other hosts with few carriers, 46 gave 0.1 to 3.3 times. That leaves out the cases that we call unresolved and ten whose guests lay in another place, and no larger amount was compared. The functionals share these errors, so their spread is no bound on them.", "lab check": "This method narrowly passed its lab check on crystals. r²SCAN (or PBEsol, for three with moments) was off by a factor of 1.32 on average, where our limit for passing is 1.35, against the measured residual resistivities of 21 crystals with 2 to 26% of vacancies or solutes. It gave 0.6 to 1.3 times the measured value, but 3.5 times for one nitride whose perfect crystal is unstable. It put in the right order all ten pairs that differ only in amount, and whose measured values differ by over 20%. None had interstitials or exchanged atoms, and none was of NiAl, TiN, Ru, Mo, Rh or Ir.", "results": {"r²SCAN": {"the residual resistivity, in µΩ·cm": 138, "the same from each cell alone, µΩ·cm": [131, 142, 141], "the same from η of 0.2 to 0.6 eV, µΩ·cm": 139, "the same for the perfect crystal, which should give zero, µΩ·cm": 0.1, "states at the Fermi level, per eV and atom": 0.39, "the perfect crystal's states there": 0.31}, "PBEsol": {"the residual resistivity, in µΩ·cm": 135, "the same from each cell alone, µΩ·cm": [126, 138, 141], "the same from η of 0.2 to 0.6 eV, µΩ·cm": 136, "the same for the perfect crystal, which should give zero, µΩ·cm": 0.1, "states at the Fermi level, per eV and atom": 0.41, "the perfect crystal's states there": 0.32}, "LDA": {"the residual resistivity, in µΩ·cm": 135, "the same from each cell alone, µΩ·cm": [125, 137, 141], "the same from η of 0.2 to 0.6 eV, µΩ·cm": 135, "the same for the perfect crystal, which should give zero, µΩ·cm": 0.1, "states at the Fermi level, per eV and atom": 0.41, "the perfect crystal's states there": 0.32}}, "the methods' range, as % of their mean": 2, "the resistivity over the number of defects for each 100 of all the sites, µΩ·cm": {"r²SCAN": 11, "PBEsol": 11, "LDA": 11}, "each element's rough share of the states at the Fermi level within the atoms' spheres, in r²SCAN, %": {"Zr": 88, "N": 12}, "the relaxed cells, in PBEsol": {"density, g/cm³": 7.13, "the perfect crystal's density, g/cm³": 7.4, "swelling over the perfect crystal with as many sites, % by volume (unsure by 0.5 points or more)": 0.4, "the largest principal strain of any cell against the perfect crystal, at equal volumes, % (unsure by up to 2 points)": 0.2, "rms move of the atoms from their sites, Å": 0.05, "shortest and typical distance from an atom of the first element to the nearest of the second, Å": {"N–N": [3.18, 3.21], "N–Zr": [2.18, 2.23], "Zr–Zr": [3.07, 3.13]}}, "the first cell": {"vectors, Å": [[6.838, -9.105, 6.843], [-11.391, -6.833, -0.011], [4.551, -6.842, -11.415]], "atoms, Å": [["N", -2.28, -18.21, -4.61], ["N", -2.28, -9.11, -9.13], ["N", 6.83, -15.94, -2.3], ["N", 2.28, -11.4, -6.86], ["N", 4.54, -9.12, -6.84], ["N", -4.56, -13.67, -6.85], ["N", 2.28, -13.67, -4.58], ["N", 4.56, -11.4, -4.59], ["N", -4.56, -15.94, -4.58], ["N", 2.27, -15.94, -2.29], ["N", 4.55, -13.68, -2.29], ["N", -4.55, -9.11, -6.84], ["N", 4.55, -15.93, -0.01], ["N", 6.85, -13.65, -0.03], ["N", -2.29, -11.4, -6.86], ["N", 0.0, -9.12, -6.87], ["N", 2.28, -6.84, -6.84], ["N", -6.84, -11.39, -6.87], ["N", -2.28, -13.66, -4.57], ["N", -0.01, -11.39, -4.58], ["N", -4.56, -11.39, -4.58], ["N", 2.27, -11.38, -2.3], ["N", 4.56, -9.11, -2.29], ["N", -4.56, -13.66, -2.3], ["N", 0.0, -15.93, 0.0], ["N", 2.29, -13.66, -0.01], ["N", -4.55, -15.95, -0.02], ["N", -4.55, -6.83, -4.59], ["N", -2.28, -15.93, 2.27], ["N", 0.0, -6.82, -4.59], ["N", 2.28, -4.56, -4.57], ["N", -6.83, -9.11, -4.59], ["N", -2.3, -11.38, -2.29], ["N", 2.28, -6.84, -2.29], ["N", -2.29, -13.66, 0.0], ["N", -0.02, -11.39, -0.01], ["N", 2.29, -9.11, 0.01], ["N", 4.55, -6.84, 0.0], ["N", -4.55, -11.4, -0.02], ["N", 0.0, -13.67, 2.28], ["N", 4.56, -9.1, 2.28], ["N", -4.55, -13.66, 2.28], ["N", -6.85, -6.81, -2.3], ["N", 2.27, -13.67, 4.55], ["N", 4.57, -11.4, 4.57], ["N", -4.56, -15.92, 4.56], ["N", -4.56, -9.12, -2.29], ["N", -2.27, -6.82, -2.29], ["N", -9.11, -9.11, -2.28], ["N", -2.29, -9.11, 0.0], ["N", 0.01, -6.84, 0.01], ["N", 2.29, -4.57, 0.01], ["N", -6.84, -9.11, -0.03], ["N", -2.29, -11.39, 2.28], ["N", 0.0, -9.11, 2.29], ["N", 2.27, -6.83, 2.28], ["N", -6.84, -11.39, 2.27], ["N", -2.27, -13.66, 4.54], ["N", -0.01, -11.39, 4.56], ["N", 2.27, -9.1, 4.56], ["N", 4.56, -6.82, 4.55], ["N", 0.0, -18.24, -6.86], ["N", -6.85, -4.57, -0.02], ["N", 0.01, -20.5, -4.58], ["N", -2.29, -4.58, 0.0], ["N", 0.0, -2.28, 0.02], ["N", -2.27, -6.84, 2.28], ["N", 0.0, -4.57, 2.29], ["N", -4.56, -15.96, -9.14], ["N", 2.29, -15.95, -6.86], ["N", 4.55, -13.68, -6.85], ["N", 6.82, -11.4, -6.86], ["N", 2.27, -18.21, -4.59], ["N", 4.56, -15.94, -4.59], ["N", 6.83, -13.65, -4.57], ["N", 2.27, -9.14, -9.13], ["N", 4.55, -6.83, -9.12], ["N", -4.56, -11.4, -9.13], ["N", -0.01, -13.67, -6.84], ["Zr", 6.86, -13.68, -6.83], ["Zr", 2.27, -20.44, -4.57], ["Zr", 4.49, -18.25, -4.57], ["Zr", 6.79, -15.86, -4.58], ["Zr", 9.11, -13.58, -4.62], ["Zr", 0.04, -13.72, -9.08], ["Zr", 2.3, -11.4, -9.15], ["Zr", 4.56, -9.1, -9.15], ["Zr", -2.26, -18.25, -6.87], ["Zr", 0.03, -15.94, -6.89], ["Zr", 2.23, -13.68, -6.86], ["Zr", 4.54, -11.39, -6.84], ["Zr", -0.02, -18.26, -4.62], ["Zr", 2.33, -15.95, -4.56], ["Zr", 4.56, -13.65, -4.57], ["Zr", 6.87, -11.38, -4.63], ["Zr", 0.03, -20.57, -2.31], ["Zr", 2.33, -18.22, -2.3], ["Zr", 4.55, -15.95, -2.29], ["Zr", 6.8, -13.71, -2.29], ["Zr", -4.61, -13.69, -9.08], ["Zr", -2.32, -11.35, -9.18], ["Zr", 0.01, -9.05, -9.09], ["Zr", 2.25, -6.93, -9.09], ["Zr", -4.62, -15.92, -6.86], ["Zr", -2.25, -13.63, -6.8], ["Zr", 0.0, -11.4, -6.78], ["Zr", 2.28, -9.13, -6.91], ["Zr", 4.54, -6.84, -6.89], ["Zr", -2.32, -15.97, -4.52], ["Zr", -0.01, -13.65, -4.61], ["Zr", 2.25, -11.45, -4.55], ["Zr", 4.63, -9.18, -4.56], ["Zr", -2.24, -18.17, -2.34], ["Zr", 0.02, -15.98, -2.22], ["Zr", 2.32, -13.66, -2.28], ["Zr", 4.49, -11.38, -2.37], ["Zr", 0.05, -18.22, 0.01], ["Zr", 2.26, -15.91, -0.02], ["Zr", 4.56, -13.68, -0.07], ["Zr", 6.87, -11.39, -0.04], ["Zr", -4.57, -11.41, -6.87], ["Zr", -2.28, -9.14, -6.93], ["Zr", 0.0, -6.82, -6.84], ["Zr", 2.29, -4.59, -6.8], ["Zr", -4.49, -13.67, -4.57], ["Zr", -2.27, -11.44, -4.56], ["Zr", -0.01, -9.11, -4.65], ["Zr", 2.21, -6.77, -4.52], ["Zr", -4.62, -15.92, -2.28], ["Zr", -2.31, -13.61, -2.28], ["Zr", 0.0, -11.34, -2.3], ["Zr", 2.35, -9.11, -2.22], ["Zr", 4.55, -6.9, -2.24], ["Zr", -2.28, -15.91, 0.04], ["Zr", 0.0, -13.66, 0.04], ["Zr", 2.2, -11.4, -0.08], ["Zr", 4.57, -9.09, 0.0], ["Zr", -2.23, -18.23, 2.36], ["Zr", -0.01, -15.95, 2.24], ["Zr", 2.24, -13.68, 2.25], ["Zr", 4.6, -11.37, 2.33], ["Zr", -6.84, -11.32, -4.65], ["Zr", -4.62, -9.12, -4.56], ["Zr", -2.25, -6.84, -4.54], ["Zr", 0.04, -4.57, -4.66], ["Zr", -4.51, -11.38, -2.3], ["Zr", -2.35, -9.09, -2.22], ["Zr", -0.02, -6.85, -2.31], ["Zr", 2.27, -4.55, -2.29], ["Zr", -4.55, -13.69, -0.04], ["Zr", -2.27, -11.38, -0.03], ["Zr", 0.01, -9.12, 0.07], ["Zr", 2.26, -6.83, -0.06], ["Zr", -4.55, -15.91, 2.24], ["Zr", -2.27, -13.66, 2.27], ["Zr", -0.07, -11.37, 2.28], ["Zr", 2.29, -9.08, 2.27], ["Zr", 4.55, -6.84, 2.28], ["Zr", -2.3, -15.95, 4.48], ["Zr", 0.03, -13.66, 4.59], ["Zr", 2.31, -11.38, 4.56], ["Zr", 4.55, -9.16, 4.49], ["Zr", -6.83, -9.02, -2.25], ["Zr", -4.53, -6.83, -2.37], ["Zr", -2.37, -4.54, -2.22], ["Zr", -0.02, -2.21, -2.2], ["Zr", -6.82, -11.36, 0.06], ["Zr", -4.58, -9.15, -0.07], ["Zr", -2.2, -6.84, -0.03], ["Zr", 0.0, -4.56, 0.05], ["Zr", -4.57, -11.42, 2.27], ["Zr", -2.22, -9.1, 2.26], ["Zr", -0.01, -6.85, 2.28], ["Zr", 2.3, -4.52, 2.28], ["Zr", -4.57, -13.68, 4.59], ["Zr", -2.31, -11.37, 4.56], ["Zr", 0.02, -9.13, 4.55], ["Zr", -9.1, -9.17, -0.03], ["Zr", -6.8, -6.83, -0.03], ["Zr", -4.58, -4.59, -0.04], ["Zr", -2.24, -2.37, -0.01], ["Zr", 11.36, -15.93, -4.56], ["Zr", -6.87, -9.12, 2.19]]}, "run_times": ["relaxations with the learned potential PET-MAD, and not DFT, 4 runs (183 to 208 atoms): 17 to 28 s each on 4 vCPUs (AMD EPYC).", "PBEsol relaxation, in VASP, 6 runs (183 to 208 atoms): 701 to 5,045 s each on 32 vCPUs (AMD EPYC, Intel Xeon).", "r²SCAN single point with optical matrix elements, in VASP, 6 runs (183 to 208 atoms): 1,809 to 3,649 s each on 32 vCPUs (AMD EPYC, Intel Xeon).", "PBEsol single point with optical matrix elements, in VASP, 6 runs (183 to 208 atoms): 1,784 to 2,842 s each on 32 vCPUs (AMD EPYC, Intel Xeon).", "LDA single point with optical matrix elements, in VASP, 6 runs (183 to 208 atoms): 1,473 to 2,867 s each on 32 vCPUs (AMD EPYC, Intel Xeon)."]}